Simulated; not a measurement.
{"formula": "MgSiO3", "space_group": "C2/c", "property": "point defect", "of": {"defect": "Mg on Si's site"}, "method": {"name": "HSE06 supercell at one k-point, with the atoms held where r²SCAN left them after a search in PBEsol, and corrected for its size", "program": "VASP 6.6.1, with our DFT code for the band gap and the permittivities, and pydefect 0.10.1 for the correction", "known_error": "This sort of defect wasn't checked systematically, but donors' levels deeper than 0.1 eV were 0.3 eV from measured ones on average, and anion vacancies' 0.5 eV."}, "notes": ["Charges from +4 to −2 were calculated, in a supercell of 80 atoms whose images lie 10.1 Å apart. There, at one mean-value k-point, away from Γ, VASP relaxed 24 defect structures with PBEsol, and then, with r²SCAN, the best at each charge that the defect held. A relaxation stops, often at its first step in the second functional, once it is predicted to gain under 4 meV more in the first or 8 meV in the second, and that gain is counted. One that runs out of steps may have up to 50 meV left. The size correction (after Kumagai and Oba) uses a static permittivity of 6.0 to 7.0 by axis.", "The remaining notes are on the crystal's structure and ground state.", "The gap in r²SCAN is typically 20 to 30% too narrow, by our tests."], "caution": "Some of these results are doubtful; see the notes after them.", "values": {"stable_charges": null, "transition_levels": null}, "structure": {"cell": {"a": 10.064, "b": 8.719, "c": 5.309, "beta": 112.5}, "sites": [["Mg", "4e", 0, 0.0976, 0.25], ["Mg", "4e", 0, 0.7378, 0.25], ["Si", "8f", 0.2081, 0.4097, 0.2039], ["O", "8f", 0.1183, 0.0931, 0.6647], ["O", "8f", 0.1222, 0.2521, 0.1579], ["O", "8f", 0.1513, 0.4709, 0.8827]], "relaxed_in": "r²SCAN", "starting_structure": "a calculated one from the Materials Project"}, "ground_state": {"method": "r²SCAN", "program": "our DFT code", "energy_above_hull_meV_per_atom": 7, "magnetic_order": "none"}, "notes_on_the_results": {"notes": ["VASP then ran HSE06 on five of the defect's structures and on the perfect cell, with the atoms held. Those are the states that were stable in r²SCAN or might become so, and the hybrid hasn't tested any other charge. The valence-band top is the perfect cell's highest level, moved by r²SCAN's step from its k-point to the true top, and the gap of 6.6 eV is HSE06's by our DFT code.", "Its levels in HSE06 aren't settled, since not every run finished soundly.", "Counting from the valence-band top, the study from r²SCAN's energies, in the same gap, has (+1/−1) at 1.58 eV; (−1/−2) at 3.21 eV. Not all of that study's levels are settled.", "These further numbers aren't settled. By HSE06's own states, at +1, 0, −1 and −2, (+1/−1) lies 1.66 eV above the valence-band top, and (−1/−2) lies 3.19 eV above the valence-band top.", "The remaining notes are on the crystal's structure and ground state.", "The crystal lies 7 meV per atom above another structure of this formula, a measured one (COD 1548551) in space group P2_1/c."]}, "run_times": {"this_property": ["Our DFT code, r²SCAN single point (20 atoms, 45 k-points): 10 s on 4 vCPUs (AMD EPYC 7R43).", "Our DFT code, HSE06 single point with band energies (20 atoms, 30 k-points, bands at 1 k-point): 41 s on 16 vCPUs (AMD EPYC).", "Our DFT code, r²SCAN single point with band energies (20 atoms, 100 k-points, bands at 4 k-points): 12 s on 4 vCPUs (AMD EPYC).", "Our DFT code, r²SCAN DFPT Γ-point phonons, permittivity and Born charges with their ground state (20 atoms, 45 k-points, further k-points of its own for the field's response): 2.0 min on 4 vCPUs (Intel Xeon Platinum 8488C).", "pydefect, finite-size charge corrections, 26 runs: 2 to 3 s each on 4 vCPUs, summing to 66 s.", "Its runs, timed or not, include those on the perfect crystal, and the semilocal search for the defect's structures."]}}